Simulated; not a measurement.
{"formula": "Ba2TiS4", "space_group": "Pnma", "property": "point defect", "of": {"defect": "Nb on Ti's site"}, "method": {"name": "r²SCAN+rVV10 supercell at one k-point, searched from several starting structures in PBEsol, corrected for its size, and set against HSE06's band edges", "program": "VASP 6.6.1, with our DFT code for the band edges and the permittivity, and pydefect 0.10.1 for the correction"}, "notes": ["Charges from +1 to −1 were calculated, in a supercell of 56 atoms whose images lie 11.4 Å apart. There, at one mean-value k-point, away from Γ, VASP relaxed eleven defect structures with PBEsol, and then, with r²SCAN+rVV10, the best at each charge that the defect held. A relaxation stops, often at its first step in the second functional, once it is predicted to gain under 4 meV more in the first or 8 meV in the second, and that gain is counted. One that runs out of steps may have up to 50 meV left. The size correction (after Kumagai and Oba) uses a static permittivity of 12 to 20 by axis.", "Where Nb has a partly filled d or f shell, its levels are less sure, since r²SCAN misplaces such a shell.", "The remaining notes are on the crystal's structure and ground state.", "The gap in r²SCAN+rVV10 is typically 20 to 30% too narrow, by our tests."], "caution": "Some of these results are doubtful; see the notes after them.", "structure": {"cell": {"a": 9.083, "b": 6.815, "c": 12.329}, "sites": [["Ba", "4c", 0.0246, 0.25, 0.1734], ["Ba", "4c", 0.367, 0.25, 0.9168], ["Ti", "4c", 0.2721, 0.25, 0.5737], ["S", "4c", 0.0187, 0.25, 0.9067], ["S", "4c", 0.1927, 0.25, 0.4009], ["S", "8d", 0.1672, 0.5096, 0.6503]], "relaxed_in": "r²SCAN+rVV10", "starting_structure": "a measured one from the Crystallography Open Database"}, "values": {"host_band_gap_eV": 2.96, "stable_charges": [1, 0], "further_charges_may_be_stable": true, "transition_levels": [{"charges": "+1/0", "above_valence_band_eV": 2.23, "below_conduction_band_eV": 0.73, "kind": "electron localised at the defect"}], "formation_energy_with_fermi_level_at_valence_band_top_eV": {"+1": -1.25, "0": 0.98, "-1": 3.97}, "formation_energy_with_fermi_level_in_mid_gap_eV": 0.23, "growth_for_these_energies": {"favours_the_defect": "most", "chemical_potentials_from_elements_at_0_K_eV": {"Nb": -2.77, "Ti": -3.82}, "in_equilibrium_with": ["solid Ba₃TiS₅ from the Materials Project", "solid Ba₂TiNbS₆ from our own calculations"]}, "unpaired_electrons": {"+1": 0, "0": 1}, "capture_of_a_carrier": {"charge_before": 0, "captures": "hole", "zero_phonon_line_eV": 2.23, "relaxation_energy_eV": 0.5, "mean_phonon_energy_meV": 33, "huang_rhys_factor": 15.2, "classical_barrier_to_nonradiative_capture_eV": 1.5, "emission_peak_if_radiative_eV": 1.73, "emission_width_at_300_K_eV": 0.4}}, "ground_state": {"method": "r²SCAN+rVV10", "program": "our DFT code", "energy_above_hull_meV_per_atom": 0, "magnetic_order": "none"}, "notes_on_the_results": {"notes": ["Aligned by the mean electrostatic potential, HSE06's valence-band top lies 0.33 eV below r²SCAN+rVV10's, and its conduction-band bottom 0.26 eV above r²SCAN+rVV10's, whose gap is 2.37 eV with the supercell's settings. Unless it is said below, a deep level stays put while those edges move, so its depth changes by that edge's shift.", "At the level (+1/0) the electron is localised on a single Nb (one with 4 S neighbours). Its energy is taken from the orbital that it fills, in the distorted cell with that orbital empty, since r²SCAN would spread it out, and moves with the conduction-band bottom from r²SCAN to HSE06. It isn't known whether the defect can turn negative, since no starting structure put a second electron into the first one's distortion.", "At a charge of +1, it has 4 S at 2.25 to 2.28 Å, where Ti had 4 S at 2.22 to 2.25 Å. At a charge of 0 the defect has the localised electron. 72% of its orbital is on one Nb. The Nb's 4 bonds to S, of 2.25 to 2.28 Å, lengthen by 0.04 Å.", "At a charge of 0 the defect can capture a hole from the valence-band top, which frees 2.23 eV. The atoms then move, by 3.8 amu^½ Å in mass-weighted distance, and give 0.50 eV to phonons, so the emission peaks at 1.73 eV. Of that relaxation, 0.21 eV is the correction for the cell's size, mostly for the ions' polarisation beyond it. The motion and its forces are only those within the cell. By the forces that set off that motion, the phonons' mean energy is 33 meV, and so the Huang–Rhys factor is 15. That makes the band 0.30 eV wide at half its height in the cold, and 0.40 eV at 300 K. The two states' parabolas cross 1.5 eV up, which is the classical barrier to capture without light. Any error in HSE06's gap passes into these energies. Stiff modes rule the phonons' mean energy, so the Huang–Rhys factor is a lower bound. This isn't the light of a transition within Nb's own d or f shells, which wasn't calculated. The hole is taken from its band's edge, though by this method it first traps itself in this crystal, by perhaps 0.19 eV, which would lower the zero-phonon line by as much. In our tests in GaN, this method's emission peaks were 0.15 to 0.9 eV too low.", "With the Fermi level less than 1.25 eV above the valence-band top its energy is below zero, so it would form until it had pushed the Fermi level back.", "Only the nearest neighbours are listed, so longer bonds may be left out. HSE06 often makes so wide a gap too narrow, by a few tenths of an eV or, in the widest, by over 2 eV, so levels may lie further from one edge or both than is given, and one just inside the true gap may be missed. The edges' error also passes into the formation energies of charged states, and of those with a shallow or localised carrier.", "The remaining notes are on the crystal's structure and ground state.", "Learned potentials relaxed some other structures of this formula and put them higher, and DFT didn't calculate them, so one may still be lower."], "on_the_method": {"known_error": "Twenty donors' levels were 0.15 eV from measured ones on average, but the seven deeper than 0.1 eV were 0.4 off and the worst 1.4; formation energies were 0.5 eV off for Schottky and Frenkel pairs, nearly all in halides, and a like calculation of neutral oxygen vacancies was 0.8 eV off."}}, "run_times": {"this_property": ["Our DFT code, r²SCAN single point (28 atoms, 18 k-points): 20 s on 4 vCPUs (AMD EPYC).", "Our DFT code, r²SCAN single point (28 atoms, 48 k-points): 13 s on 16 vCPUs (AMD EPYC).", "Our DFT code, r²SCAN single point with band energies, 2 runs (28 atoms, 18 k-points): 13 s (bands at 19 k-points) and 23 s (bands at 44 k-points) on 16 vCPUs (AMD EPYC).", "Our DFT code, HSE06 single point with band energies (28 atoms, 18 k-points, bands at 1 k-point): 3.7 min on 32 vCPUs (AMD EPYC).", "Our DFT code, r²SCAN single point with band energies (28 atoms, 32 k-points, bands at 4 k-points): 14 s on 16 vCPUs (AMD EPYC).", "Our DFT code, r²SCAN DFPT Γ-point phonons, permittivity and Born charges with their ground state (28 atoms, 24 k-points, further k-points of its own for the field's response): 1.8 min on 16 vCPUs (AMD EPYC).", "pydefect, finite-size charge corrections, 17 runs: 2 to 4 s each on 4 vCPUs (Intel Xeon), summing to 39 s.", "Its runs, timed or not, include those on the perfect crystal, and any on an element, but not those behind its hull of competing phases."]}}